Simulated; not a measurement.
{"material": "TaS₂ on InP(001)", "family": "metallic compounds on III–V and II–VI semiconductors", "design": {"semiconductor": "InP", "face": "(001)", "contact": "TaS2"}, "name": "TaS₂ on InP(001)", "semiconductor": "InP", "semiconductor_face": "(001)", "contact": "TaS2", "contact_structure": "relaxed from COD 9007815", "contact_space_group": "P6_3/mmc", "spin": "none, so any magnetic order is left out", "terminating_element": null, "segregated_element": null, "method": "Periodic cells of alternating semiconductor and contact, each with two interfaces and its own orientation of the contact, which takes the strain. The learned potential PET-MAD chose each cell's endings and arrangement. Our DFT code then relaxed all but the semiconductor's middle in r²SCAN (PAW, 480 eV). A barrier joins r²SCAN's Fermi level to the bulk's HSE06 band edges through the electrostatic potential in that middle, with spin–orbit coupling in the valence edge. It and the interface energy are means of the cell's two interfaces. The interface energy is against the bulk semiconductor and the strained contact, whose strain energy is the learned potential's, at the chemical potentials given, and against the pure element for any added atoms. A relaxation has settled once its forces are under 0.12 eV/Å and the next step promises under 0.03 eV, or once they are under 0.35 eV/Å and two steps have gained under 0.03 eV.", "check_against_measurements": {"summary": "This method failed its comparison with measurements on such contacts. Against 47 published barriers of cleanly laid contacts on III–V crystals, nearly all pure metals and two on an antimony-covered face, it was 0.30 eV off (root mean square), and 0.19 eV too low on average. The difference between two contacts on one crystal was 0.22 eV off, which is worse than the 0.17 eV of predicting none, though the difference between two semiconductors under one metal did beat that. These compounds, the ordered alloys and interface energies are unchecked. So these values are this method's, and aren't known to be a real contact's.", "properties": {}}, "notes": ["every interface is clean and at 0 K; the search lets the outer 3 to 4 Å of each crystal mix, which for a reactive metal can take up most or all of the contact, as that may be only 11 Å thick", "the search is short and can miss the lowest arrangement, and the barriers have no image lowering or band bending", "the k-mesh is shifted to leave out the zone's centre, so states at a band's very edge aren't sampled; a negative barrier means that the Fermi level lies in the band, and its size is rough", "VASP supplied the band edges' small steps from the k-mesh to the true extrema, and the spin–orbit shift"], "electron_barrier_eV": 0.34, "hole_barrier_eV": 0.99, "hse06_band_gap_eV": 1.34, "interface_energy_J_per_m2": 0.22, "values_are": "means over the cells", "cells_without_a_result": 0, "barrier_standard_error_eV": 0.1, "barrier_standard_error_is": "from the difference between a cell's two interfaces", "chemical_potentials_against_the_elements_eV": {"In": -0.38, "P": -0.38, "Ta": -1.79, "S": -0.89}, "cells": [{"contact_face": "(0001)", "contact_strains_percent": [2.2, -1.7], "area_angstrom2": 87.1, "formula": "In45P40S72Ta36", "electron_barrier_eV": 0.38, "hole_barrier_eV": 0.96, "interface_energy_J_per_m2": 0.18, "k_mesh": [6, 2, 1], "largest_force_eV_per_angstrom": 0.105, "relaxation_settled": true, "thickest_mixed_layer_angstrom": 0.0, "contact_atoms": 108, "contact_atoms_over_3.6_angstrom_from_the_semiconductors": 94, "structure_from_the_learned_potential": {"lattice_angstrom": [[4.174, 4.174, 0.0], [-12.523, 8.349, 0.0], [2.646, -4.262, 50.218]], "species": ["S", "S", "S", "S", "S", "S", "S", "S", "S", "Ta", "Ta", "Ta", "Ta", "Ta", "Ta", "Ta", "Ta", "Ta", "S", "S", "S", "S", "S", "S", "S", "S", "S", "In", "In", "In", "In", "In", "P", "P", "P", "P", "P", "In", "In", "In", "In", "In", "P", "P", "P", "P", "P", "In", "In", "In", "In", "In", "P", "P", "P", "P", "P", "In", "In", "In", "In", "In", "P", "P", "P", "P", "P", "In", "In", "In", "In", "In", "P", "P", "P", "P", "P", "In", "In", "In", "In", "In", "P", "P", "P", "P", "P", "In", "In", "In", "In", "In", "P", "P", "P", "P", "P", "In", "In", "In", "In", "In", "P", "P", "P", "P", "P", "In", "In", "In", "In", "In", "S", "S", "S", "S", "S", "S", "S", "S", "S", "Ta", "Ta", "Ta", "Ta", "Ta", "Ta", "Ta", "Ta", "Ta", "S", "S", "S", "S", "S", "S", "S", "S", "S", "S", "S", "S", "S", "S", "S", "S", "S", "S", "Ta", "Ta", "Ta", "Ta", "Ta", "Ta", "Ta", "Ta", "Ta", "S", "S", "S", "S", "S", "S", "S", "S", "S", "S", "S", "S", "S", "S", "S", "S", "S", "S", "Ta", "Ta", "Ta", "Ta", "Ta", "Ta", "Ta", "Ta", "Ta", "S", "S", "S", "S", "S", "S", "S", "S", "S"], "cartesian_positions_angstrom": [[-1.656, 5.892, -18.682], [-2.582, 2.632, -18.676], [-6.288, 10.551, -18.641], [-4.899, 4.981, -18.627], [-3.96, 8.244, -18.614], [0.672, 3.558, -18.613], [-7.201, 7.303, -18.61], [-9.528, 9.617, -18.599], [-0.236, 0.326, -18.595], [-4.436, 3.071, -17.14], [-1.237, 4.036, -17.129], [-3.475, 6.358, -17.111], [-9.081, 7.737, -17.109], [2.045, 4.976, -17.106], [-5.835, 8.719, -17.085], [-6.753, 5.439, -17.074], [-8.118, 10.97, -17.066], [1.14, 1.706, -17.052], [-4.84, 4.947, -15.59], [0.622, 3.614, -15.576], [-3.97, 8.222, -15.564], [-0.254, 0.318, -15.552], [-1.64, 5.898, -15.553], [-2.587, 2.649, -15.552], [-7.197, 7.347, -15.519], [-6.258, 10.557, -15.501], [-9.504, 9.579, -15.493], [-8.373, 8.345, -13.399], [-4.88, 4.196, -13.133], [-3.489, 8.3, -13.085], [3.471, 4.195, -13.07], [0.696, 4.128, -13.079], [-8.399, 6.279, -11.89], [-8.293, 10.402, -11.876], [0.006, 6.263, -11.872], [-4.192, 6.253, -11.782], [0.019, 2.066, -11.765], [-6.259, 10.431, -10.341], [-2.07, 6.197, -10.342], [-6.3, 6.335, -10.34], [-2.103, 2.152, -10.331], [-10.391, 10.359, -10.328], [-6.271, 4.184, -8.917], [2.097, 4.164, -8.91], [-6.266, 8.376, -8.839], [-10.425, 8.311, -8.835], [-2.087, 4.176, -8.808], [-0.018, 0.001, -7.39], [-4.154, 8.345, -7.392], [-8.346, 8.347, -7.348], [0.031, 4.168, -7.381], [-4.208, 4.183, -7.383], [0.004, 2.08, -5.911], [-8.343, 6.248, -5.905], [-8.352, 10.444, -5.905], [0.001, 6.262, -5.915], [-4.177, 6.266, -5.911], [-6.262, 10.436, -4.428], [-2.087, 6.262, -4.428], [-6.262, 6.262, -4.428], [2.087, 2.087, -4.428], [-2.087, 2.087, -4.428], [-10.436, 8.349, -2.952], [-6.262, 4.174, -2.952], [-6.262, 8.349, -2.952], [2.087, 4.174, -2.952], [-2.087, 4.174, -2.952], [-4.174, 8.349, -1.476], [0.0, 4.174, -1.476], [-4.174, 4.174, -1.476], [-8.349, 8.349, -1.476], [0.0, 0.0, -1.476], [-8.349, 6.262, 0.0], [0.0, 6.262, 0.0], [-4.174, 6.262, 0.0], [-8.349, 10.436, 0.0], [0.0, 2.087, 0.0], [-2.087, 6.262, 1.476], [2.087, 2.087, 1.476], [-2.087, 2.087, 1.476], [-6.262, 6.262, 1.476], [-6.262, 10.436, 1.476], [-6.262, 4.174, 2.952], [2.087, 4.174, 2.952], [-2.087, 4.174, 2.952], [-6.262, 8.349, 2.952], [-10.436, 8.349, 2.952], [0.0, 4.174, 4.428], [-8.349, 8.349, 4.428], [0.0, 0.0, 4.428], [-4.174, 4.174, 4.428], [-4.174, 8.349, 4.428], [-0.006, 6.261, 5.879], [-8.314, 10.43, 5.898], [0.009, 2.079, 5.938], [-4.186, 6.27, 5.941], [-8.379, 6.265, 5.899], [2.15, 2.045, 7.374], [-6.324, 6.3, 7.383], [-6.259, 10.436, 7.402], [-2.14, 2.106, 7.383], [-2.043, 6.248, 7.391], [2.106, 4.158, 8.814], [-6.259, 4.197, 8.83], [-2.097, 4.175, 8.922], [-10.41, 8.3, 8.93], [-6.28, 8.397, 8.938], [0.042, 3.482, 10.121], [-0.027, 0.71, 10.123], [-4.127, 7.662, 10.133], [-4.207, 4.882, 10.183], [-8.345, 8.389, 10.45], [-9.594, 9.513, 12.545], [-6.4, 10.44, 12.55], [-7.364, 7.207, 12.571], [-1.74, 5.822, 12.604], [-0.332, 0.263, 12.604], [-2.665, 2.596, 12.603], [-4.061, 8.154, 12.616], [0.547, 3.564, 12.628], [-4.961, 4.848, 12.64], [2.454, 3.042, 14.105], [-10.986, 8.124, 14.119], [-5.453, 6.761, 14.126], [-8.737, 5.841, 14.137], [-7.754, 9.088, 14.162], [-0.817, 2.137, 14.157], [-2.198, 7.654, 14.164], [0.122, 5.418, 14.181], [-3.087, 4.443, 14.192], [-0.341, 0.243, 15.648], [-9.632, 9.533, 15.653], [-7.319, 7.205, 15.661], [-4.086, 8.139, 15.668], [0.6, 3.507, 15.666], [-4.997, 4.905, 15.679], [-6.392, 10.467, 15.694], [-2.647, 2.586, 15.728], [-1.732, 5.834, 15.734], [1.929, 4.862, 18.919], [1.0, 1.615, 18.916], [-0.39, 7.182, 18.921], [-1.317, 3.935, 18.921], [-6.884, 5.324, 18.917], [-3.637, 6.253, 18.919], [-9.203, 7.644, 18.916], [-5.957, 8.571, 18.916], [-8.277, 10.891, 18.916], [0.066, 5.318, 20.471], [-0.862, 2.071, 20.469], [-2.254, 7.637, 20.47], [-3.181, 4.391, 20.471], [-4.573, 9.956, 20.467], [-5.501, 6.709, 20.469], [-11.067, 8.101, 20.466], [-7.82, 9.028, 20.466], [2.384, 2.998, 20.468], [1.932, 4.863, 22.019], [1.004, 1.616, 22.017], [-0.389, 7.184, 22.02], [-1.315, 3.936, 22.02], [-6.883, 5.329, 22.018], [-3.636, 6.257, 22.019], [-9.202, 7.647, 22.015], [-5.955, 8.576, 22.016], [-8.273, 10.894, 22.016], [0.576, 3.522, 25.248], [-0.352, 0.275, 25.246], [-1.743, 5.841, 25.25], [-2.671, 2.595, 25.249], [-4.062, 8.159, 25.25], [-4.99, 4.913, 25.251], [-6.38, 10.478, 25.247], [-7.308, 7.231, 25.249], [-9.628, 9.55, 25.246], [0.122, 5.386, 26.801], [-0.806, 2.139, 26.799], [-2.198, 7.704, 26.802], [-3.125, 4.458, 26.802], [-8.691, 5.849, 26.8], [-5.445, 6.777, 26.802], [-11.011, 8.167, 26.798], [-7.764, 9.096, 26.799], [2.44, 3.065, 26.798], [0.578, 3.521, 28.349], [-0.352, 0.274, 28.347], [-1.741, 5.841, 28.352], [-2.668, 2.594, 28.352], [-4.061, 8.161, 28.352], [-4.989, 4.913, 28.352], [-6.381, 10.479, 28.349], [-7.308, 7.233, 28.351], [-9.628, 9.55, 28.347]]}, "structure_relaxed_in_r2scan": {"lattice_angstrom": [[4.174, 4.174, 0.0], [-12.523, 8.349, 0.0], [2.654, -4.264, 50.188]], "species": ["S", "S", "S", "S", "S", "S", "S", "S", "S", "Ta", "Ta", "Ta", "Ta", "Ta", "Ta", "Ta", "Ta", "Ta", "S", "S", "S", "S", "S", "S", "S", "S", "S", "In", "In", "In", "In", "In", "P", "P", "P", "P", "P", "In", "In", "In", "In", "In", "P", "P", "P", "P", "P", "In", "In", "In", "In", "In", "P", "P", "P", "P", "P", "In", "In", "In", "In", "In", "P", "P", "P", "P", "P", "In", "In", "In", "In", "In", "P", "P", "P", "P", "P", "In", "In", "In", "In", "In", "P", "P", "P", "P", "P", "In", "In", "In", "In", "In", "P", "P", "P", "P", "P", "In", "In", "In", "In", "In", "P", "P", "P", "P", "P", "In", "In", "In", "In", "In", "S", "S", "S", "S", "S", "S", "S", "S", "S", "Ta", "Ta", "Ta", "Ta", "Ta", "Ta", "Ta", "Ta", "Ta", "S", "S", "S", "S", "S", "S", "S", "S", "S", "S", "S", "S", "S", "S", "S", "S", "S", "S", "Ta", "Ta", "Ta", "Ta", "Ta", "Ta", "Ta", "Ta", "Ta", "S", "S", "S", "S", "S", "S", "S", "S", "S", "S", "S", "S", "S", "S", "S", "S", "S", "S", "Ta", "Ta", "Ta", "Ta", "Ta", "Ta", "Ta", "Ta", "Ta", "S", "S", "S", "S", "S", "S", "S", "S", "S"], "cartesian_positions_angstrom": [[-1.652, 5.892, -18.689], [-2.576, 2.621, -18.683], [-6.278, 10.548, -18.625], [-4.908, 4.966, -18.619], [-3.958, 8.232, -18.596], [0.672, 3.545, -18.613], [-7.212, 7.298, -18.576], [-9.52, 9.591, -18.571], [-0.243, 0.31, -18.586], [-4.425, 3.06, -17.15], [-1.239, 4.026, -17.16], [-3.466, 6.332, -17.133], [-9.081, 7.717, -17.078], [2.047, 4.973, -17.124], [-5.821, 8.713, -17.098], [-6.74, 5.432, -17.082], [-8.11, 10.971, -17.073], [1.146, 1.701, -17.083], [-4.841, 4.933, -15.588], [0.61, 3.597, -15.595], [-3.967, 8.2, -15.571], [-0.258, 0.318, -15.558], [-1.639, 5.879, -15.568], [-2.577, 2.637, -15.565], [-7.165, 7.322, -15.497], [-6.271, 10.528, -15.49], [-9.524, 9.607, -15.478], [-8.361, 8.376, -13.406], [-4.913, 4.211, -13.084], [-3.488, 8.32, -13.058], [3.475, 4.21, -13.044], [0.727, 4.148, -13.068], [-8.413, 6.311, -11.898], [-8.293, 10.41, -11.869], [-0.003, 6.271, -11.855], [-4.203, 6.266, -11.775], [0.029, 2.09, -11.764], [-6.255, 10.442, -10.338], [-2.078, 6.204, -10.344], [-6.313, 6.351, -10.347], [-2.102, 2.162, -10.342], [-10.391, 10.365, -10.329], [-6.28, 4.193, -8.919], [2.099, 4.174, -8.912], [-6.269, 8.385, -8.834], [-10.428, 8.322, -8.829], [-2.089, 4.183, -8.808], [-0.022, 0.011, -7.394], [-4.153, 8.344, -7.395], [-8.347, 8.352, -7.35], [0.033, 4.17, -7.39], [-4.213, 4.188, -7.394], [0.003, 2.088, -5.905], [-8.345, 6.251, -5.902], [-8.353, 10.451, -5.902], [-0.001, 6.267, -5.915], [-4.178, 6.266, -5.905], [-6.262, 10.436, -4.428], [-2.087, 6.262, -4.428], [-6.262, 6.262, -4.428], [2.087, 2.087, -4.428], [-2.087, 2.087, -4.428], [-10.436, 8.349, -2.952], [-6.262, 4.174, -2.952], [-6.262, 8.349, -2.952], [2.087, 4.174, -2.952], [-2.087, 4.174, -2.952], [-4.174, 8.349, -1.476], [0.0, 4.174, -1.476], [-4.174, 4.174, -1.476], [-8.349, 8.349, -1.476], [0.0, 0.0, -1.476], [-8.349, 6.262, 0.0], [0.0, 6.262, 0.0], [-4.174, 6.262, 0.0], [-8.349, 10.436, 0.0], [0.0, 2.087, 0.0], [-2.087, 6.262, 1.476], [2.087, 2.087, 1.476], [-2.087, 2.087, 1.476], [-6.262, 6.262, 1.476], [-6.262, 10.436, 1.476], [-6.262, 4.174, 2.952], [2.087, 4.174, 2.952], [-2.087, 4.174, 2.952], [-6.262, 8.349, 2.952], [-10.436, 8.349, 2.952], [0.0, 4.174, 4.428], [-8.349, 8.349, 4.428], [0.0, 0.0, 4.428], [-4.174, 4.174, 4.428], [-4.174, 8.349, 4.428], [-0.008, 6.262, 5.874], [-8.321, 10.431, 5.893], [0.0, 2.078, 5.933], [-4.192, 6.274, 5.938], [-8.383, 6.267, 5.896], [2.143, 2.046, 7.373], [-6.334, 6.309, 7.39], [-6.266, 10.43, 7.402], [-2.144, 2.1, 7.388], [-2.048, 6.256, 7.39], [2.085, 4.146, 8.813], [-6.266, 4.202, 8.826], [-2.097, 4.178, 8.9], [-10.412, 8.299, 8.921], [-6.309, 8.408, 8.951], [0.026, 3.452, 10.119], [-0.038, 0.701, 10.098], [-4.144, 7.661, 10.114], [-4.21, 4.909, 10.138], [-8.377, 8.37, 10.458], [-9.62, 9.529, 12.532], [-6.366, 10.451, 12.545], [-7.336, 7.173, 12.552], [-1.719, 5.818, 12.622], [-0.332, 0.265, 12.612], [-2.65, 2.583, 12.619], [-4.039, 8.15, 12.626], [0.564, 3.574, 12.647], [-4.949, 4.848, 12.643], [2.459, 3.035, 14.136], [-10.987, 8.118, 14.127], [-5.447, 6.75, 14.138], [-8.73, 5.834, 14.154], [-7.736, 9.092, 14.134], [-0.813, 2.141, 14.178], [-2.174, 7.647, 14.188], [0.13, 5.427, 14.213], [-3.08, 4.434, 14.206], [-0.319, 0.246, 15.639], [-9.601, 9.522, 15.627], [-7.305, 7.214, 15.631], [-4.064, 8.136, 15.652], [0.622, 3.506, 15.666], [-4.976, 4.911, 15.674], [-6.383, 10.454, 15.682], [-2.629, 2.577, 15.738], [-1.726, 5.827, 15.745], [1.932, 4.864, 18.916], [1.003, 1.617, 18.912], [-0.387, 7.184, 18.918], [-1.314, 3.937, 18.918], [-6.881, 5.327, 18.912], [-3.634, 6.255, 18.916], [-9.2, 7.646, 18.91], [-5.954, 8.573, 18.911], [-8.274, 10.893, 18.911], [0.064, 5.323, 20.464], [-0.865, 2.075, 20.462], [-2.256, 7.641, 20.462], [-3.183, 4.394, 20.464], [-4.576, 9.96, 20.457], [-5.503, 6.712, 20.46], [-11.07, 8.103, 20.457], [-7.822, 9.032, 20.457], [2.381, 3.002, 20.46], [1.931, 4.863, 22.005], [1.003, 1.616, 22.002], [-0.39, 7.184, 22.007], [-1.316, 3.936, 22.007], [-6.884, 5.329, 22.003], [-3.637, 6.257, 22.006], [-9.203, 7.647, 22.0], [-5.956, 8.575, 22.001], [-8.274, 10.893, 22.001], [0.576, 3.522, 25.255], [-0.351, 0.274, 25.254], [-1.743, 5.841, 25.259], [-2.671, 2.594, 25.258], [-4.06, 8.158, 25.259], [-4.988, 4.912, 25.26], [-6.38, 10.477, 25.255], [-7.307, 7.23, 25.258], [-9.627, 9.55, 25.253], [0.125, 5.383, 26.8], [-0.803, 2.135, 26.798], [-2.194, 7.703, 26.804], [-3.121, 4.456, 26.803], [-8.687, 5.847, 26.8], [-5.44, 6.774, 26.803], [-11.008, 8.165, 26.797], [-7.76, 9.094, 26.798], [2.444, 3.062, 26.796], [0.576, 3.521, 28.344], [-0.353, 0.273, 28.342], [-1.742, 5.841, 28.349], [-2.671, 2.594, 28.348], [-4.063, 8.161, 28.349], [-4.991, 4.913, 28.35], [-6.382, 10.479, 28.344], [-7.31, 7.233, 28.348], [-9.63, 9.55, 28.342]]}}, {"contact_face": "(0001)", "contact_strains_percent": [4.9, -6.0], "area_angstrom2": 104.6, "formula": "In60P54S88Ta44", "electron_barrier_eV": 0.45, "hole_barrier_eV": 0.89, "interface_energy_J_per_m2": 0.24, "rough_electron_barriers_at_the_semiconductors_upper_and_lower_faces_from_the_field_in_its_middle_eV": [0.13, 0.76], "k_mesh": [4, 2, 1], "largest_force_eV_per_angstrom": 0.105, "relaxation_settled": true, "thickest_mixed_layer_angstrom": 0.0, "contact_atoms": 132, "contact_atoms_over_3.6_angstrom_from_the_semiconductors": 110, "structure_from_the_learned_potential": {"lattice_angstrom": [[8.349, 0.0, 0.0], [0.0, 12.523, 0.0], [0.399, 1.345, 53.264]], "species": ["S", "S", "S", "S", "S", "S", "S", "S", "S", "S", "S", "Ta", "Ta", "Ta", "Ta", "Ta", "Ta", "Ta", "Ta", "Ta", "Ta", "Ta", "S", "S", "S", "S", "S", "S", "S", "S", "S", "S", "S", "In", "In", "In", "In", "In", "In", "P", "P", "P", "P", "P", "P", "In", "In", "In", "In", "In", "In", "P", "P", "P", "P", "P", "P", "In", "In", "In", "In", "In", "In", "P", "P", "P", "P", "P", "P", "In", "In", "In", "In", "In", "In", "P", "P", "P", "P", "P", "P", "In", "In", "In", "In", "In", "In", "P", "P", "P", "P", "P", "P", "In", "In", "In", "In", "In", "In", "P", "P", "P", "P", "P", "P", "In", "In", "In", "In", "In", "In", "P", "P", "P", "P", "P", "P", "In", "In", "In", "In", "In", "In", "P", "P", "P", "P", "P", "P", "In", "In", "In", "In", "In", "In", "P", "P", "P", "P", "P", "P", "In", "In", "In", "In", "In", "In", "S", "S", "S", "S", "S", "S", "S", "S", "S", "S", "S", "Ta", "Ta", "Ta", "Ta", "Ta", "Ta", "Ta", "Ta", "Ta", "Ta", "Ta", "S", "S", "S", "S", "S", "S", "S", "S", "S", "S", "S", "S", "S", "S", "S", "S", "S", "S", "S", "S", "S", "S", "Ta", "Ta", "Ta", "Ta", "Ta", "Ta", "Ta", "Ta", "Ta", "Ta", "Ta", "S", "S", "S", "S", "S", "S", "S", "S", "S", "S", "S", "S", "S", "S", "S", "S", "S", "S", "S", "S", "S", "S", "Ta", "Ta", "Ta", "Ta", "Ta", "Ta", "Ta", "Ta", "Ta", "Ta", "Ta", "S", "S", "S", "S", "S", "S", "S", "S", "S", "S", "S"], "cartesian_positions_angstrom": [[2.334, 10.12, -18.652], [1.595, 6.676, -18.65], [6.887, 5.55, -18.643], [6.147, 2.126, -18.637], [5.398, 11.24, -18.634], [4.621, 7.81, -18.614], [7.641, 8.962, -18.608], [3.087, 1.008, -18.58], [0.849, 3.248, -18.58], [0.072, 12.383, -18.58], [3.822, 4.381, -18.575], [1.134, 8.564, -17.121], [4.143, 9.713, -17.112], [0.359, 5.159, -17.107], [5.678, 4.009, -17.102], [4.921, 0.602, -17.097], [3.395, 6.31, -17.063], [6.438, 7.428, -17.058], [7.204, 10.85, -17.054], [7.945, 1.762, -17.052], [1.902, 11.979, -17.046], [2.635, 2.857, -16.979], [5.355, 11.21, -15.555], [6.894, 5.534, -15.552], [1.561, 6.672, -15.546], [2.338, 10.077, -15.539], [6.118, 2.133, -15.524], [4.593, 7.855, -15.506], [0.065, 12.39, -15.504], [7.694, 8.924, -15.486], [3.882, 4.412, -15.485], [0.767, 3.31, -15.456], [3.147, 0.927, -15.432], [0.658, 8.363, -13.243], [4.79, 0.058, -13.243], [7.749, 4.12, -13.196], [3.534, 8.346, -13.159], [4.872, 4.187, -13.122], [7.65, 12.523, -13.069], [0.022, 6.249, -11.889], [4.153, 10.472, -11.873], [8.344, 10.414, -11.819], [4.183, 2.103, -11.814], [4.197, 6.271, -11.802], [8.344, 2.07, -11.778], [6.231, 10.366, -10.362], [6.302, 6.33, -10.354], [2.097, 2.086, -10.354], [2.083, 6.194, -10.356], [2.085, 10.502, -10.348], [6.252, 2.086, -10.271], [2.088, 8.345, -8.915], [6.253, 12.477, -8.865], [6.269, 4.214, -8.865], [2.085, 4.152, -8.841], [2.093, 0.02, -8.838], [6.265, 8.349, -8.821], [4.182, 12.517, -7.369], [4.184, 4.182, -7.382], [4.147, 8.342, -7.392], [-0.012, 12.519, -7.384], [-0.008, 4.177, -7.372], [0.03, 8.355, -7.389], [4.18, 2.089, -5.907], [4.171, 6.263, -5.904], [4.172, 10.424, -5.905], [-0.003, 2.083, -5.906], [0.005, 6.268, -5.906], [0.005, 10.434, -5.904], [6.262, 10.436, -4.428], [6.262, 2.087, -4.428], [6.262, 6.262, -4.428], [2.087, 10.436, -4.428], [2.087, 2.087, -4.428], [2.087, 6.262, -4.428], [6.262, 0.0, -2.952], [6.262, 4.174, -2.952], [6.262, 8.349, -2.952], [2.087, 0.0, -2.952], [2.087, 4.174, -2.952], [2.087, 8.349, -2.952], [0.0, 8.349, -1.476], [0.0, 12.524, -1.476], [0.0, 4.174, -1.476], [4.174, 8.349, -1.476], [4.174, 12.524, -1.476], [4.174, 4.174, -1.476], [0.0, 10.436, 0.0], [0.0, 2.087, 0.0], [0.0, 6.262, 0.0], [4.174, 10.436, 0.0], [4.174, 2.087, 0.0], [4.174, 6.262, 0.0], [2.087, 6.262, 1.476], [2.087, 10.436, 1.476], [2.087, 2.087, 1.476], [6.262, 6.262, 1.476], [6.262, 10.436, 1.476], [6.262, 2.087, 1.476], [2.087, 8.349, 2.952], [2.087, 0.0, 2.952], [2.087, 4.174, 2.952], [6.262, 8.349, 2.952], [6.262, 0.0, 2.952], [6.262, 4.174, 2.952], [4.174, 4.174, 4.428], [4.174, 8.349, 4.428], [4.174, 12.524, 4.428], [0.0, 4.174, 4.428], [0.0, 8.349, 4.428], [0.0, 0.0, 4.428], [4.166, 6.265, 5.907], [4.184, 10.432, 5.908], [4.175, 2.086, 5.912], [0.01, 6.266, 5.916], [-0.008, 10.431, 5.917], [0.0, 2.086, 5.908], [6.265, 2.056, 7.376], [6.257, 6.29, 7.358], [6.255, 10.455, 7.394], [2.083, 2.121, 7.376], [2.093, 6.251, 7.394], [2.093, 10.41, 7.361], [6.272, 4.182, 8.798], [2.076, 12.518, 8.799], [6.247, 8.365, 8.884], [2.109, 8.335, 8.89], [6.245, 12.514, 8.914], [2.104, 4.187, 8.91], [8.297, 4.204, 10.312], [0.051, 12.509, 10.317], [8.349, 8.353, 10.32], [4.257, 4.149, 10.32], [4.087, 0.026, 10.326], [4.181, 8.349, 10.396], [8.338, 2.094, 11.764], [0.034, 6.312, 11.842], [4.06, 10.463, 11.85], [4.165, 2.092, 11.851], [8.3, 10.397, 11.851], [4.274, 6.228, 11.857], [2.046, 2.815, 13.056], [6.278, 1.367, 13.071], [6.177, 11.131, 13.078], [2.143, 5.572, 13.084], [6.349, 6.166, 13.375], [1.98, 10.514, 13.386], [7.641, 5.009, 15.47], [3.888, 0.413, 15.491], [0.882, 11.799, 15.495], [0.094, 8.406, 15.501], [4.633, 3.861, 15.502], [3.094, 9.55, 15.515], [5.435, 7.26, 15.529], [6.894, 1.59, 15.528], [2.344, 6.124, 15.539], [6.156, 10.638, 15.547], [1.629, 2.66, 15.556], [8.123, 3.105, 17.049], [7.381, 12.19, 17.052], [3.575, 7.637, 17.058], [0.52, 6.524, 17.071], [4.328, 11.078, 17.077], [5.072, 1.955, 17.081], [2.089, 0.777, 17.083], [2.833, 4.226, 17.085], [6.644, 8.764, 17.088], [5.846, 5.355, 17.106], [1.289, 9.908, 17.113], [6.918, 1.563, 18.591], [1.59, 2.693, 18.603], [2.352, 6.124, 18.606], [6.158, 10.678, 18.606], [7.677, 4.975, 18.611], [3.129, 9.525, 18.614], [0.831, 11.807, 18.619], [5.385, 7.255, 18.62], [3.887, 0.421, 18.64], [4.628, 3.832, 18.643], [0.085, 8.384, 18.652], [5.771, 0.038, 21.882], [2.734, 11.422, 21.882], [8.047, 10.284, 21.882], [6.53, 3.453, 21.881], [3.493, 2.315, 21.882], [0.458, 1.176, 21.882], [7.288, 6.868, 21.882], [4.252, 5.731, 21.882], [1.217, 4.592, 21.881], [5.012, 9.146, 21.882], [1.976, 8.008, 21.882], [5.307, 1.927, 23.439], [2.271, 0.788, 23.44], [7.585, 12.173, 23.44], [6.066, 5.342, 23.44], [3.031, 4.204, 23.44], [-0.005, 3.065, 23.439], [6.826, 8.758, 23.44], [3.79, 7.619, 23.44], [0.754, 6.48, 23.44], [4.549, 11.035, 23.44], [1.512, 9.896, 23.44], [5.769, 0.036, 24.996], [2.734, 11.421, 24.996], [8.046, 10.282, 24.996], [6.528, 3.451, 24.996], [3.492, 2.313, 24.996], [0.456, 1.175, 24.996], [7.287, 6.867, 24.996], [4.252, 5.728, 24.996], [1.215, 4.59, 24.996], [5.01, 9.144, 24.996], [1.974, 8.005, 24.996], [3.883, 0.439, 28.274], [0.847, 11.824, 28.274], [6.16, 10.685, 28.273], [4.642, 3.854, 28.275], [1.606, 2.715, 28.274], [6.919, 1.577, 28.274], [5.401, 7.269, 28.274], [2.365, 6.13, 28.274], [7.678, 4.992, 28.274], [3.124, 9.546, 28.273], [0.088, 8.408, 28.274], [5.104, 1.965, 29.83], [2.068, 0.826, 29.83], [7.381, 12.211, 29.829], [5.863, 5.38, 29.831], [2.827, 4.242, 29.83], [8.14, 3.103, 29.83], [6.622, 8.796, 29.83], [3.586, 7.657, 29.829], [0.55, 6.519, 29.83], [4.345, 11.073, 29.829], [1.309, 9.935, 29.829], [3.883, 0.441, 31.387], [0.846, 11.825, 31.386], [6.16, 10.687, 31.386], [4.641, 3.856, 31.388], [1.606, 2.717, 31.387], [6.919, 1.578, 31.387], [5.4, 7.271, 31.387], [2.365, 6.132, 31.387], [7.678, 4.994, 31.387], [3.124, 9.548, 31.386], [0.088, 8.41, 31.386]]}, "structure_relaxed_in_r2scan": {"lattice_angstrom": [[8.349, 0.0, 0.0], [0.0, 12.523, 0.0], [0.444, 1.287, 53.253]], "species": ["S", "S", "S", "S", "S", "S", "S", "S", "S", "S", "S", "Ta", "Ta", "Ta", "Ta", "Ta", "Ta", "Ta", "Ta", "Ta", "Ta", "Ta", "S", "S", "S", "S", "S", "S", "S", "S", "S", "S", "S", "In", "In", "In", "In", "In", "In", "P", "P", "P", "P", "P", "P", "In", "In", "In", "In", "In", "In", "P", "P", "P", "P", "P", "P", "In", "In", "In", "In", "In", "In", "P", "P", "P", "P", "P", "P", "In", "In", "In", "In", "In", "In", "P", "P", "P", "P", "P", "P", "In", "In", "In", "In", "In", "In", "P", "P", "P", "P", "P", "P", "In", "In", "In", "In", "In", "In", "P", "P", "P", "P", "P", "P", "In", "In", "In", "In", "In", "In", "P", "P", "P", "P", "P", "P", "In", "In", "In", "In", "In", "In", "P", "P", "P", "P", "P", "P", "In", "In", "In", "In", "In", "In", "P", "P", "P", "P", "P", "P", "In", "In", "In", "In", "In", "In", "S", "S", "S", "S", "S", "S", "S", "S", "S", "S", "S", "Ta", "Ta", "Ta", "Ta", "Ta", "Ta", "Ta", "Ta", "Ta", "Ta", "Ta", "S", "S", "S", "S", "S", "S", "S", "S", "S", "S", "S", "S", "S", "S", "S", "S", "S", "S", "S", "S", "S", "S", "Ta", "Ta", "Ta", "Ta", "Ta", "Ta", "Ta", "Ta", "Ta", "Ta", "Ta", "S", "S", "S", "S", "S", "S", "S", "S", "S", "S", "S", "S", "S", "S", "S", "S", "S", "S", "S", "S", "S", "S", "Ta", "Ta", "Ta", "Ta", "Ta", "Ta", "Ta", "Ta", "Ta", "Ta", "Ta", "S", "S", "S", "S", "S", "S", "S", "S", "S", "S", "S"], "cartesian_positions_angstrom": [[2.339, 10.134, -18.693], [1.608, 6.692, -18.689], [6.892, 5.576, -18.695], [6.157, 2.135, -18.673], [5.415, 11.253, -18.668], [4.629, 7.83, -18.643], [7.657, 8.966, -18.636], [3.098, 1.019, -18.646], [0.857, 3.267, -18.637], [0.06, 12.388, -18.598], [3.837, 4.388, -18.601], [1.141, 8.592, -17.15], [4.151, 9.743, -17.161], [0.366, 5.172, -17.173], [5.699, 4.04, -17.15], [4.908, 0.623, -17.14], [3.401, 6.331, -17.115], [6.444, 7.441, -17.11], [7.192, 10.842, -17.087], [7.966, 1.794, -17.104], [1.92, 12.013, -17.114], [2.626, 2.856, -17.04], [5.363, 11.232, -15.585], [6.918, 5.563, -15.596], [1.579, 6.669, -15.597], [2.353, 10.123, -15.584], [6.137, 2.144, -15.579], [4.606, 7.87, -15.539], [0.072, 12.402, -15.546], [7.699, 8.927, -15.508], [3.896, 4.411, -15.531], [0.798, 3.331, -15.498], [3.133, 0.959, -15.488], [0.665, 8.352, -13.186], [4.887, 0.002, -13.136], [7.646, 4.122, -13.165], [3.488, 8.316, -13.148], [4.836, 4.152, -13.089], [7.689, 12.527, -13.053], [-0.007, 6.24, -11.876], [4.168, 10.422, -11.852], [8.346, 10.417, -11.802], [4.133, 2.066, -11.808], [4.165, 6.251, -11.799], [8.373, 2.087, -11.787], [6.244, 10.35, -10.345], [6.275, 6.322, -10.357], [2.085, 2.072, -10.317], [2.06, 6.181, -10.353], [2.094, 10.494, -10.343], [6.248, 2.079, -10.306], [2.082, 8.337, -8.907], [6.253, 12.481, -8.869], [6.259, 4.2, -8.87], [2.079, 4.15, -8.823], [2.09, 0.004, -8.816], [6.262, 8.334, -8.804], [4.189, 12.514, -7.37], [4.185, 4.177, -7.383], [4.138, 8.336, -7.391], [-0.019, 12.512, -7.383], [-0.02, 4.169, -7.376], [0.032, 8.347, -7.385], [4.178, 2.087, -5.897], [4.171, 6.259, -5.894], [4.172, 10.422, -5.896], [-0.005, 2.078, -5.897], [0.002, 6.261, -5.896], [0.002, 10.43, -5.894], [6.262, 10.436, -4.428], [6.262, 2.087, -4.428], [6.262, 6.262, -4.428], [2.087, 10.436, -4.428], [2.087, 2.087, -4.428], [2.087, 6.262, -4.428], [6.262, 0.0, -2.952], [6.262, 4.174, -2.952], [6.262, 8.349, -2.952], [2.087, 0.0, -2.952], [2.087, 4.174, -2.952], [2.087, 8.349, -2.952], [0.0, 8.349, -1.476], [0.0, 12.524, -1.476], [0.0, 4.174, -1.476], [4.174, 8.349, -1.476], [4.174, 12.524, -1.476], [4.174, 4.174, -1.476], [0.0, 10.436, 0.0], [0.0, 2.087, 0.0], [0.0, 6.262, 0.0], [4.174, 10.436, 0.0], [4.174, 2.087, 0.0], [4.174, 6.262, 0.0], [2.087, 6.262, 1.476], [2.087, 10.436, 1.476], [2.087, 2.087, 1.476], [6.262, 6.262, 1.476], [6.262, 10.436, 1.476], [6.262, 2.087, 1.476], [2.087, 8.349, 2.952], [2.087, 0.0, 2.952], [2.087, 4.174, 2.952], [6.262, 8.349, 2.952], [6.262, 0.0, 2.952], [6.262, 4.174, 2.952], [4.174, 4.174, 4.428], [4.174, 8.349, 4.428], [4.174, 12.524, 4.428], [0.0, 4.174, 4.428], [0.0, 8.349, 4.428], [0.0, 0.0, 4.428], [4.17, 6.267, 5.912], [4.189, 10.434, 5.911], [4.18, 2.088, 5.922], [0.013, 6.267, 5.92], [-0.001, 10.432, 5.92], [0.005, 2.088, 5.916], [6.272, 2.051, 7.395], [6.261, 6.297, 7.37], [6.264, 10.461, 7.403], [2.089, 2.131, 7.394], [2.097, 6.249, 7.404], [2.101, 10.407, 7.372], [6.276, 4.187, 8.806], [2.088, 12.52, 8.806], [6.259, 8.374, 8.892], [2.119, 8.334, 8.9], [6.262, 12.512, 8.934], [2.111, 4.196, 8.93], [8.298, 4.205, 10.331], [0.076, 12.506, 10.344], [8.362, 8.367, 10.338], [4.27, 4.168, 10.35], [4.099, 0.02, 10.343], [4.196, 8.351, 10.409], [8.36, 2.099, 11.777], [0.026, 6.317, 11.856], [4.067, 10.461, 11.872], [4.174, 2.094, 11.852], [8.341, 10.401, 11.886], [4.314, 6.248, 11.891], [2.064, 2.839, 13.075], [6.294, 1.379, 13.069], [6.197, 11.156, 13.077], [2.155, 5.583, 13.069], [6.38, 6.163, 13.423], [2.011, 10.538, 13.417], [7.646, 4.99, 15.478], [3.854, 0.426, 15.509], [0.855, 11.815, 15.498], [0.055, 8.402, 15.498], [4.602, 3.842, 15.508], [3.095, 9.533, 15.517], [5.4, 7.271, 15.537], [6.874, 1.584, 15.552], [2.322, 6.111, 15.548], [6.122, 10.629, 15.558], [1.592, 2.642, 15.583], [8.097, 3.094, 17.089], [7.374, 12.175, 17.07], [3.553, 7.623, 17.081], [0.499, 6.535, 17.085], [4.297, 11.085, 17.097], [5.041, 1.952, 17.106], [2.067, 0.77, 17.127], [2.826, 4.21, 17.108], [6.628, 8.763, 17.116], [5.819, 5.335, 17.11], [1.256, 9.89, 17.106], [6.89, 1.553, 18.605], [1.56, 2.689, 18.621], [2.322, 6.118, 18.609], [6.126, 10.674, 18.611], [7.652, 4.984, 18.613], [3.098, 9.52, 18.608], [0.808, 11.791, 18.63], [5.36, 7.244, 18.621], [3.873, 0.423, 18.668], [4.612, 3.84, 18.662], [0.068, 8.391, 18.666], [5.78, 0.03, 21.874], [2.743, 11.414, 21.874], [8.056, 10.277, 21.874], [6.539, 3.446, 21.872], [3.502, 2.307, 21.874], [0.466, 1.168, 21.873], [7.297, 6.86, 21.873], [4.261, 5.723, 21.873], [1.226, 4.584, 21.872], [5.021, 9.138, 21.872], [1.985, 8.0, 21.873], [5.317, 1.914, 23.428], [2.281, 0.775, 23.428], [7.594, 12.161, 23.429], [6.075, 5.329, 23.428], [3.04, 4.191, 23.428], [0.005, 3.052, 23.428], [6.835, 8.744, 23.428], [3.8, 7.607, 23.428], [0.763, 6.469, 23.427], [4.558, 11.023, 23.428], [1.521, 9.883, 23.428], [5.779, 0.031, 24.981], [2.743, 11.415, 24.981], [8.056, 10.277, 24.981], [6.539, 3.446, 24.98], [3.502, 2.308, 24.981], [0.466, 1.17, 24.981], [7.298, 6.861, 24.98], [4.261, 5.723, 24.981], [1.225, 4.585, 24.98], [5.02, 9.139, 24.98], [1.985, 8.0, 24.98], [3.876, 0.443, 28.265], [0.84, 11.827, 28.266], [6.154, 10.687, 28.265], [4.636, 3.858, 28.266], [1.6, 2.718, 28.266], [6.913, 1.58, 28.264], [5.394, 7.272, 28.266], [2.358, 6.133, 28.265], [7.671, 4.996, 28.265], [3.118, 9.55, 28.265], [0.081, 8.412, 28.265], [5.099, 1.973, 29.818], [2.062, 0.834, 29.818], [7.373, 12.221, 29.817], [5.858, 5.389, 29.82], [2.82, 4.25, 29.818], [8.134, 3.112, 29.817], [6.615, 8.803, 29.818], [3.578, 7.666, 29.817], [0.544, 6.529, 29.818], [4.339, 11.084, 29.818], [1.304, 9.942, 29.818], [3.877, 0.443, 31.373], [0.839, 11.827, 31.372], [6.154, 10.687, 31.372], [4.635, 3.857, 31.374], [1.599, 2.718, 31.373], [6.914, 1.58, 31.371], [5.393, 7.273, 31.373], [2.358, 6.133, 31.372], [7.672, 4.996, 31.372], [3.118, 9.55, 31.371], [0.082, 8.412, 31.372]]}}, {"contact_face": "(0001)", "contact_strains_percent": [6.2, 2.2], "area_angstrom2": 52.3, "formula": "In24P21S40Ta20", "electron_barrier_eV": 0.2, "hole_barrier_eV": 1.14, "interface_energy_J_per_m2": 0.25, "k_mesh": [6, 4, 1], "largest_force_eV_per_angstrom": 0.119, "relaxation_settled": true, "thickest_mixed_layer_angstrom": 0.0, "contact_atoms": 60, "contact_atoms_over_3.6_angstrom_from_the_semiconductors": 50, "structure_from_the_learned_potential": {"lattice_angstrom": [[4.174, 4.174, 0.0], [-8.349, 4.174, 0.0], [1.673, -3.207, 46.729]], "species": ["S", "S", "S", "S", "S", "Ta", "Ta", "Ta", "Ta", "Ta", "S", "S", "S", "S", "S", "In", "In", "In", "P", "P", "P", "In", "In", "In", "P", "P", "P", "In", "In", "In", "P", "P", "P", "In", "In", "In", "P", "P", "P", "In", "In", "In", "P", "P", "P", "In", "In", "In", "P", "P", "P", "In", "In", "In", "P", "P", "P", "In", "In", "In", "S", "S", "S", "S", "S", "Ta", "Ta", "Ta", "Ta", "Ta", "S", "S", "S", "S", "S", "S", "S", "S", "S", "S", "Ta", "Ta", "Ta", "Ta", "Ta", "S", "S", "S", "S", "S", "S", "S", "S", "S", "S", "Ta", "Ta", "Ta", "Ta", "Ta", "S", "S", "S", "S", "S"], "cartesian_positions_angstrom": [[-0.008, 4.256, -15.622], [-3.344, 3.432, -15.568], [-0.816, 0.909, -15.571], [-5.824, 5.927, -15.542], [-2.492, 6.77, -15.538], [-2.781, 1.47, -14.136], [0.552, 2.367, -14.095], [-1.897, 4.794, -14.08], [-4.438, 7.34, -14.061], [-5.252, 3.982, -14.047], [-5.877, 5.95, -12.584], [-2.472, 6.727, -12.579], [-0.849, 1.001, -12.553], [0.028, 4.276, -12.547], [-3.282, 3.366, -12.54], [-2.09, 2.079, -10.487], [-2.793, 6.286, -10.096], [-5.56, 6.215, -10.093], [2.042, 4.199, -8.943], [-2.038, 4.135, -8.934], [-6.265, 4.166, -8.794], [-4.132, 4.114, -7.373], [4.132, 4.234, -7.373], [-0.001, 4.173, -7.408], [-4.174, 6.261, -5.944], [-0.004, 2.119, -5.9], [-4.168, 2.052, -5.9], [-2.087, 2.087, -4.428], [-2.087, 6.262, -4.428], [-6.262, 6.262, -4.428], [-2.087, 4.174, -2.952], [-6.262, 4.174, -2.952], [2.087, 4.174, -2.952], [4.174, 4.174, -1.476], [0.0, 4.174, -1.476], [-4.174, 4.174, -1.476], [0.0, 2.087, 0.0], [-4.174, 2.087, 0.0], [-4.174, 6.262, 0.0], [-2.087, 6.262, 1.476], [2.087, 2.087, 1.476], [-2.087, 2.087, 1.476], [-6.262, 4.174, 2.952], [2.087, 4.174, 2.952], [-2.087, 4.174, 2.952], [0.0, 4.174, 4.428], [-4.174, 4.174, 4.428], [0.0, 0.0, 4.428], [-4.142, 2.081, 5.901], [-4.175, 6.261, 5.945], [-0.036, 2.091, 5.899], [2.025, 2.13, 7.371], [-2.088, 2.093, 7.408], [-2.028, 6.221, 7.374], [-6.255, 4.18, 8.793], [-2.055, 4.129, 8.938], [2.058, 4.222, 8.936], [-4.132, 7.653, 10.086], [-4.204, 4.889, 10.101], [0.007, 4.203, 10.485], [-1.324, 5.379, 12.538], [-2.241, 2.065, 12.544], [1.038, 2.948, 12.553], [-4.684, 4.57, 12.579], [-3.904, 7.976, 12.584], [-6.111, 3.171, 14.048], [-5.295, 6.535, 14.06], [-2.752, 3.992, 14.08], [-0.331, 1.545, 14.094], [0.57, 4.877, 14.138], [-4.727, 4.587, 15.541], [-3.885, 7.921, 15.544], [1.132, 2.91, 15.57], [-1.39, 5.438, 15.572], [-2.215, 2.103, 15.625], [2.534, 4.356, 18.763], [-6.65, 5.19, 18.763], [-4.145, 2.686, 18.764], [-0.805, 3.521, 18.764], [-3.31, 6.025, 18.763], [0.596, 4.923, 20.275], [-0.239, 1.583, 20.274], [-6.084, 3.253, 20.274], [-2.744, 4.088, 20.274], [-5.249, 6.592, 20.274], [2.536, 4.358, 21.785], [-6.649, 5.194, 21.785], [-4.144, 2.689, 21.785], [-0.804, 3.524, 21.785], [-3.309, 6.028, 21.785], [1.103, 2.945, 24.946], [-3.906, 7.954, 24.946], [-1.401, 5.449, 24.946], [-2.236, 2.11, 24.946], [-4.741, 4.614, 24.946], [0.539, 4.885, 26.459], [-0.296, 1.545, 26.458], [-6.14, 3.214, 26.458], [-2.8, 4.049, 26.459], [-5.306, 6.554, 26.458], [1.105, 2.945, 27.97], [-3.905, 7.954, 27.97], [-1.399, 5.45, 27.971], [-2.234, 2.11, 27.971], [-4.739, 4.614, 27.97]]}, "structure_relaxed_in_r2scan": {"lattice_angstrom": [[4.174, 4.174, 0.0], [-8.349, 4.174, 0.0], [1.692, -3.207, 46.694]], "species": ["S", "S", "S", "S", "S", "Ta", "Ta", "Ta", "Ta", "Ta", "S", "S", "S", "S", "S", "In", "In", "In", "P", "P", "P", "In", "In", "In", "P", "P", "P", "In", "In", "In", "P", "P", "P", "In", "In", "In", "P", "P", "P", "In", "In", "In", "P", "P", "P", "In", "In", "In", "P", "P", "P", "In", "In", "In", "P", "P", "P", "In", "In", "In", "S", "S", "S", "S", "S", "Ta", "Ta", "Ta", "Ta", "Ta", "S", "S", "S", "S", "S", "S", "S", "S", "S", "S", "Ta", "Ta", "Ta", "Ta", "Ta", "S", "S", "S", "S", "S", "S", "S", "S", "S", "S", "Ta", "Ta", "Ta", "Ta", "Ta", "S", "S", "S", "S", "S"], "cartesian_positions_angstrom": [[-0.001, 4.262, -15.589], [-3.334, 3.401, -15.519], [-0.84, 0.913, -15.519], [-5.826, 5.918, -15.512], [-2.5, 6.75, -15.508], [-2.789, 1.445, -14.089], [0.555, 2.364, -14.097], [-1.896, 4.78, -14.072], [-4.438, 7.336, -14.058], [-5.256, 3.968, -14.059], [-5.884, 5.941, -12.588], [-2.469, 6.722, -12.577], [-0.814, 0.984, -12.527], [0.008, 4.244, -12.528], [-3.305, 3.394, -12.515], [-2.091, 2.096, -10.511], [-2.792, 6.292, -10.078], [-5.541, 6.229, -10.085], [2.043, 4.224, -8.946], [-2.042, 4.128, -8.928], [-6.257, 4.176, -8.787], [-4.133, 4.113, -7.376], [4.134, 4.247, -7.385], [0.006, 4.176, -7.415], [-4.175, 6.268, -5.94], [-0.004, 2.124, -5.893], [-4.17, 2.054, -5.892], [-2.087, 2.087, -4.428], [-2.087, 6.262, -4.428], [-6.262, 6.262, -4.428], [-2.087, 4.174, -2.952], [-6.262, 4.174, -2.952], [2.087, 4.174, -2.952], [4.174, 4.174, -1.476], [0.0, 4.174, -1.476], [-4.174, 4.174, -1.476], [0.0, 2.087, 0.0], [-4.174, 2.087, 0.0], [-4.174, 6.262, 0.0], [-2.087, 6.262, 1.476], [2.087, 2.087, 1.476], [-2.087, 2.087, 1.476], [-6.262, 4.174, 2.952], [2.087, 4.174, 2.952], [-2.087, 4.174, 2.952], [0.0, 4.174, 4.428], [-4.174, 4.174, 4.428], [0.0, 0.0, 4.428], [-4.144, 2.084, 5.893], [-4.184, 6.263, 5.941], [-0.04, 2.091, 5.893], [2.01, 2.13, 7.388], [-2.092, 2.084, 7.417], [-2.029, 6.222, 7.38], [-6.269, 4.172, 8.791], [-2.046, 4.132, 8.933], [2.03, 4.222, 8.949], [-4.149, 7.633, 10.087], [-4.212, 4.885, 10.085], [-0.017, 4.195, 10.518], [-1.354, 5.398, 12.52], [-2.2, 2.088, 12.536], [1.067, 2.911, 12.536], [-4.68, 4.565, 12.582], [-3.895, 7.982, 12.594], [-6.099, 3.167, 14.064], [-5.28, 6.533, 14.066], [-2.744, 3.991, 14.079], [-0.317, 1.551, 14.105], [0.588, 4.892, 14.098], [-4.705, 4.592, 15.514], [-3.868, 7.923, 15.519], [1.139, 2.931, 15.525], [-1.354, 5.423, 15.529], [-2.214, 2.09, 15.597], [2.543, 4.36, 18.75], [-6.642, 5.194, 18.748], [-4.138, 2.691, 18.749], [-0.796, 3.526, 18.749], [-3.302, 6.03, 18.748], [0.585, 4.922, 20.259], [-0.251, 1.582, 20.259], [-6.094, 3.251, 20.259], [-2.755, 4.086, 20.258], [-5.26, 6.59, 20.26], [2.54, 4.361, 21.765], [-6.643, 5.196, 21.765], [-4.139, 2.692, 21.765], [-0.799, 3.526, 21.765], [-3.304, 6.031, 21.765], [1.1, 2.94, 24.96], [-3.909, 7.949, 24.961], [-1.405, 5.445, 24.962], [-2.24, 2.106, 24.961], [-4.744, 4.61, 24.961], [0.552, 4.886, 26.466], [-0.283, 1.545, 26.466], [-6.128, 3.216, 26.468], [-2.788, 4.05, 26.467], [-5.294, 6.554, 26.467], [1.098, 2.942, 27.976], [-3.912, 7.95, 27.976], [-1.406, 5.446, 27.978], [-2.241, 2.107, 27.977], [-4.745, 4.611, 27.977]]}}], "notes_on_the_results": {"notes": ["the chemical potentials given are in the middle of the range that the two crystals allow; the search could add or remove atoms at those, as if from a reservoir, and the interface energy includes what that gained; had the two crystals been their only source, with pure elements left over, the same cells would give about 0.4 J/m², or less if those elements reacted in turn"]}, "run_times": ["structure search with the learned potential PET-MAD, 3 runs (105 to 246 atoms): 316 to 631 s each on 16 vCPUs (AMD EPYC, Intel Xeon).", "r²SCAN relaxation in our DFT code, 2 runs (105 to 193 atoms): 98 to 180 s each on 16 vCPUs (AMD EPYC, Intel Xeon).", "r²SCAN single point in our DFT code (193 atoms): 381 s on 60 vCPUs (AMD EPYC).", "r²SCAN relaxation in our DFT code (246 atoms): 602 s on 60 vCPUs (AMD EPYC).", "r²SCAN single point in our DFT code (246 atoms): 235 s on 60 vCPUs (AMD EPYC).", "r²SCAN single point in our DFT code (105 atoms): 155 s on 16 vCPUs (Intel Xeon)."]}